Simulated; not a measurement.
{"formula": "BaCu6Ge2S8", "space_group": "Pbcm", "property": "spin–orbit splittings at the band edges", "method": {"name": "r²SCAN with spin–orbit coupling", "program": "dft", "known_error": "In our tests on 11 semiconductors with no atom heavier than tellurium, r²SCAN's split-off energies were typically 5% under the measured ones (in Carrier and Wei, arXiv:cond-mat/0403409), while its gaps are usually too narrow, and its spin splittings have had only one test against measurement (Sakano et al., arXiv:1205.3005)."}, "notes": ["The bands, and so the gap, were made self-consistent with spin–orbit coupling, with no atom moved.", "The crystal has an inversion, which with time reversal keeps every level twofold, so no band's spins are split.", "The remaining notes are on the crystal's structure and ground state.", "r²SCAN puts Cu's and Ag's filled d levels too high, so such a compound's gap is typically 0.6 to 1.1 eV too narrow, and can close."], "structure": {"cell": {"a": 6.109, "b": 11.979, "c": 17.485}, "sites": [["Ba", "4d", 0.0693, 0.2281, 0.25], ["Cu", "8e", 0.0517, 0.0042, 0.6285], ["Cu", "8e", 0.4424, 0.5926, 0.5469], ["Cu", "8e", 0.4924, 0.2059, 0.1247], ["Ge", "4c", 0.0082, 0.25, 0], ["Ge", "4d", 0.4566, 0.9573, 0.25], ["S", "4d", 0.1903, 0.4962, 0.25], ["S", "4d", 0.4219, 0.7716, 0.25], ["S", "8e", 0.2251, 0.63, 0.0556], ["S", "8e", 0.2285, 0.1656, 0.584], ["S", "8e", 0.3128, 0.0269, 0.1404]], "relaxed_in": "r²SCAN", "starting_structure": "a calculated one from the Materials Project"}, "values": {"r²SCAN_gap_without_the_coupling_eV": 1.19, "r²SCAN_gap_with_the_coupling_eV": 1.17, "valence_top_at": "Γ", "conduction_bottom_at": "Γ", "valence_spin_splitting_meV": 0, "valence_spin_splitting_coefficient_α_eV_Å": 0, "conduction_spin_splitting_meV": 0, "conduction_spin_splitting_coefficient_α_eV_Å": 0}, "ground_state": {"method": "r²SCAN", "program": "dft", "energy_above_hull_meV_per_atom": 24, "magnetic_order": "none"}, "notes_on_the_results": {"notes": ["Without the coupling, neither edge is a threefold level that lies clear of the other bands, so no split-off energy is given."]}, "run_times": {"this_property": ["r²SCAN+SOC single point with band energies (68 atoms, 8 k-points, with a search for the band edges over many further k-points): 2.3 min on 16 vCPUs (AMD EPYC)."]}}